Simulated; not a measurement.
{"formula": "NaAuF5", "space_group": "P-1", "property": "Mössbauer parameters", "of": {"nucleus": "197Au"}, "method": {"name": "r²SCAN", "program": "dft", "known_error": "Those of linear gold(I) were 11 to 38% too small, and those of square-planar gold(III) up to 1.9 mm/s off, most of all where the measured one is near zero."}, "notes": ["Spin–orbit coupling is left out, which can move the gradients at and beside Au. In our tests it moved some heavy elements' by next to nothing, and Bi's in Bi₂Se₃ by over half.", "The remaining notes are on the crystal's structure and ground state.", "In our tests on compounds of Rh, Ir, Pd, Pt or Au with oxygen or a halogen, the gap in r²SCAN was typically 30 to 50% narrower than HSE06's, which may itself be too wide.", "With spin–orbit coupling a gap in r²SCAN is usually too narrow, so it needn't be nearer the real one than the gap without."], "structure": {"cell": {"a": 4.736, "b": 5.206, "c": 8.412, "alpha": 80.4, "beta": 89.01, "gamma": 77.99}, "sites": [["Na", "2i", 0.0322, 0.5254, 0.7139], ["Au", "1a", 0, 0, 0], ["Au", "1f", 0.5, 0, 0.5], ["F", "2i", 0.1404, 0.0808, 0.1936], ["F", "2i", 0.1285, 0.2195, 0.5353], ["F", "2i", 0.2204, 0.6438, 0.0496], ["F", "2i", 0.2928, 0.1361, 0.8744], ["F", "2i", 0.4407, 0.6909, 0.6485]], "relaxed_in": "r²SCAN", "starting_structure": "a calculated one from the Alexandria database"}, "values": {"sites": {"Au1": {"isomer_shift_mm_per_s": null, "quadrupole_splitting_mm_per_s": 0.27, "Vzz_1e21_V_per_m2": 2.36, "asymmetry": 0.79, "Vzz_axis": "towards a neighbouring F"}, "Au2": {"isomer_shift_mm_per_s": null, "quadrupole_splitting_mm_per_s": -1.74, "Vzz_1e21_V_per_m2": -15.6, "asymmetry": 0.54, "Vzz_axis": "at 89° to its shortest bond (to F)"}}}, "ground_state": {"method": "r²SCAN", "program": "dft", "energy_above_hull_meV_per_atom": 23, "magnetic_order": "none"}, "notes_on_the_results": {"notes": ["The parameters are for atoms at rest. Velocities are for the γ ray of 77.3 keV. The splitting has the sign of eQVzz, for the ground level's tabulated quadrupole moment Q of +547 mb (Stone, IAEA, INDC(NDS)-0833, 2021). A site's number counts its element's sites in the structure's order.", "At Au1 the isomer shift comes out as +0.65 mm/s.", "At Au2 the isomer shift comes out as −0.34 mm/s.", "By Löwdin's projections in the DFT code, Au1's d orbitals hold 8.23 electrons, and dxy + dx²−y² − (dxz + dyz)/2 − dz² is +0.01, with z along the axis of Vzz; Au2's d orbitals hold 8.81 electrons, and dxy + dx²−y² − (dxz + dyz)/2 − dz² is −0.89, with z along the axis of Vzz. These counts move charge from anions to cations, so they compare only between sites with like neighbours, and to about 0.03 electron. A positive imbalance makes Vzz more positive, but uneven p orbitals, which aren't counted, often outweigh it.", "The isomer shift is against a source in Pt, from the density at the nucleus by a straight line that is fitted to the measured shifts of 12 sites. It misses those by nearly a fifth of their range, so the shift isn't given as a value."]}, "run_times": {"this_property": ["r²SCAN single point with electric field gradients (14 atoms, 196 k-points): 61 s on 4 vCPUs (Intel Xeon).", "r²SCAN single point (14 atoms, 196 k-points): 22 s on 16 vCPUs (Intel Xeon).", "Together these used 9.9 vCPU-minutes."]}}